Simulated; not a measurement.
{"formula": "K2Mn(SO4)F3", "space_group": "P2_1/c", "property": "orbital make-up of the electronic states", "method": {"name": "r²SCAN+U (U = 1.7 eV on Mn), with Löwdin's projections of the states", "program": "our DFT code", "known_error": "In our tests on eleven compounds of Cr to Ni, VASP's U, which acts on other orbitals than our DFT code's, gave the d states 1 to 9 points more of the valence edge, in one made the lowest empty state another band's, and moved the d states' centre up by up to 0.4 eV and the anion's p down by up to 0.6 in the five where those were compared, while another choice of orbitals often changes a share by 10 to 60% of itself."}, "notes": ["Our DFT code projects the states on free atoms' orbitals, made orthogonal by Löwdin's method, and our own script averages over energy, so counts and shares are approximate.", "A shell's centre is the mean energy of the middle 80% of its filled states, over all its element's atoms, and its marks are the means around their 10% and 90% points. Its count includes its share of the bonds, so a formally empty shell has one too.", "What a shell has below the lowest energy that is counted, as in the 2s bands of N, O and F, is left out, so its count can be short.", "Energies are from the valence-band top, and states are counted down to −12 eV, or −17 for K 3p. A shell may have gaps between its marks, so its centre is a mean and needn't be a level. Weight in a distant band can pull a mark far out, and the centre too.", "The U lowers the filled states of the shell that it acts on and raises the empty ones, so these figures depend on its size.", "The shares of the highest filled and the lowest empty state are means over any states that are degenerate with them. Those within 0.3 eV can differ, since a flatter band nearby can outweigh that state.", "The rest of the states lies in shells that aren't named, such as most elements' outer s, or in no orbital, as between the atoms. Most metals' empty p shells aren't projected on, so their neighbours' counts and shares take in part of that weight.", "The remaining notes are on the crystal's structure and ground state.", "In our tests on oxides, the gap in r²SCAN with a U missed measured ones by 0.5 eV on average, and was about as often too wide as too narrow.", "r²SCAN+U can choose the wrong magnetic order, or give one to a crystal that really has none."], "caution": "The crystal's structure or ground state is in some doubt; see the notes after the results.", "structure": {"cell": {"a": 7.238, "b": 10.766, "c": 8.488, "beta": 92.47}, "sites": [["K", "4e", 0.1892, 0.1913, 0.3285], ["K", "4e", 0.3053, 0.6914, 0.8264], ["Mn", "2a", 0, 0, 0], ["Mn", "2b", 0.5, 0, 0], ["S", "4e", 0.2505, 0.0009, 0.6871], ["O", "4e", 0.1099, 0.063, 0.7836], ["O", "4e", 0.1673, 0.6, 0.0939], ["O", "4e", 0.3423, 0.0942, 0.5935], ["O", "4e", 0.3926, 0.5605, 0.3004], ["F", "4e", 0.0276, 0.6629, 0.4462], ["F", "4e", 0.2388, 0.4984, 0.6109], ["F", "4e", 0.4769, 0.1629, 0.938]], "relaxed_in": "r²SCAN+U (U = 1.7 eV on Mn)", "starting_structure": "a calculated one from the Materials Project"}, "values": {"filled_shells": {"K 3p": {"electrons_per_atom": 6.0, "centre_eV": -11.5, "lower_mark_eV": -11.6, "upper_mark_eV": -11.4}, "Mn 3d": {"electrons_per_atom": 4.8, "centre_eV": -3.69, "lower_mark_eV": -5.9, "upper_mark_eV": -1.0}, "S 3p": {"electrons_per_atom": 1.2, "centre_eV": -6.54, "lower_mark_eV": -7.6, "upper_mark_eV": -4.1}, "O 2p": {"electrons_per_atom": 4.9, "centre_eV": -3.33, "lower_mark_eV": -7.3, "upper_mark_eV": -1.0}, "F 2p": {"electrons_per_atom": 5.7, "centre_eV": -3.78, "lower_mark_eV": -5.4, "upper_mark_eV": -2.4}}, "shares_within_0.3_eV_of_the_valence_band_top_percent": {"O 2p": 46, "Mn 3d": 39, "F 2p": 12, "the rest": 3}, "shares_within_0.3_eV_of_the_conduction_band_bottom_percent": {"Mn 3d": 61, "F 2p": 24, "O 2p": 9, "the rest": 5}, "shares_of_the_highest_filled_state_percent": {"O 2p": 48, "Mn 3d": 37, "F 2p": 12, "the rest": 3}, "shares_of_the_lowest_empty_state_percent": {"Mn 3d": 64, "F 2p": 28, "O 2p": 2, "the rest": 5}}, "ground_state": {"method": "r²SCAN+U", "program": "our DFT code", "energy_above_hull_meV_per_atom": 0, "magnetic_order": "ferrimagnetic"}, "notes_on_the_results": {"notes": ["The highest energy at which K 3p holds most of the states is −11.42 eV, and the next band begins 1.70 eV above that.", "The remaining notes are on the crystal's structure and ground state.", "Its opposed Mn moments are equal, as in an antiferromagnet, and it counts as ferrimagnetic only because no symmetry relates their sites.", "The electrons with a U may settle in several states, and this is the lowest that a search found in this cell."]}, "run_times": {"this_property": ["Our DFT code, r²SCAN+U single point with density of states (44 atoms, 36 k-points, 336-point k-mesh for the density of states, spin-polarised): 6.4 min on 16 vCPUs (AMD EPYC)."]}}